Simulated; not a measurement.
{"formula": "Tl2OsBr6", "space_group": "I4/mmm", "property": "magnetic ground state among collinear orders", "method": {"name": "r²SCAN+rVV10", "program": "dft", "known_error": "On insulators without a U in our tests, it told rightly whether a magnet has a net moment or is an antiferromagnet in 124 of 135, missed measured ordered moments by 0.4 μB on average, and gave an order to 9 of 22 that really have none. Its competing phases and elements may have used any of our builds. Put on one zero, their energies agreed within 0.13 meV per atom in nine of ten, but about one magnetic run in fifty ended in another state."}, "notes": ["The moments are spins alone, and a site's is that within a sphere whose radius is about 0.4 of its atom's shortest bond. That holds only a third to three quarters of a 4d or 5d ion's spin.", "A label such as Br1 counts that element's sites, in the structure's order.", "The values with spin–orbit coupling rest on a further run, with no atom moved and the spins started along c. All the others leave it out.", "Without a U, the gap in r²SCAN+rVV10 of a compound with moments on an open d shell can be several times too narrow.", "With spin–orbit coupling a gap in r²SCAN+rVV10 is usually too narrow, so it needn't be nearer the real one than the gap without.", "The magnetic orders were compared without spin–orbit coupling, which is strong on Os, and can change which is lowest."], "caution": "Some of these results are doubtful; see the notes after them.", "structure": {"cell": {"a": 7.388, "c": 9.66}, "sites": [["Tl", "4d", 0, 0.5, 0.25], ["Os", "2a", 0, 0, 0], ["Br", "4e", 0, 0, 0.2535], ["Br", "8h", 0.239, 0.239, 0]], "relaxed_in": "r²SCAN+rVV10", "starting_structure": "a calculated one, made by putting other elements into a structure from the Materials Project or the Crystallography Open Database and relaxing it with the learned potential PET-OMat"}, "values": {"magnetic_order": "antiferromagnetic", "kind_of_order_is_decided_in_this_method": false, "net_moment_μB_per_formula_unit": 0.0, "site_moments_μB": {"Os": [1.2, -1.2], "Br1": [0.07, -0.07]}, "with_spin_orbit": {"sizes_of_spin_moments_μB": {"Os": 1.04}}, "without_it_on_the_same_k_points": {"sizes_of_spin_moments_μB": {"Os": 1.2}}, "list_of_orders": [{"order": "spins opposed in half of the Os–Os pairs at 7.18 Å", "energy_meV_per_magnetic_atom": -1.7}, {"order": "parallel spins", "energy_meV_per_magnetic_atom": 0}, {"order": "the ground state's order (spins opposed in 2/3 of the Os–Os pairs at 7.18 Å)", "energy_meV_per_magnetic_atom": 3.1}, {"order": "no moments", "energy_meV_per_magnetic_atom": 363}]}, "ground_state": {"method": "r²SCAN+rVV10", "program": "dft", "energy_above_hull_meV_per_atom": 0}, "notes_on_the_results": {"notes": ["By their coarse meshes of k-points, the list's energies can be several meV off.", "The crystal's relaxation began in space group Fm-3m with 9 atoms in the primitive cell, and didn't keep that symmetry.", "The magnetic order is undecided, since the states that were compared may fill their orbitals differently. The values are for the one that ends lowest. Spins are opposed in all of the Os–Os pairs at 7.12 Å and in none at 7.39 Å. The spins form alternating (001) layers, 4.8 Å apart. In the usual cubic axes of the undistorted crystal, they are (100) layers. With its spins parallel, the net moment is 2.00 μB per formula unit, which counts the spin outside the spheres too.", "This is the lowest state found from eight collinear starts. The list's distances and energies, per Os, are from rougher runs with fewer k-points, on the structure to which parallel spins first relaxed. With the two compared states relaxed and with the full k-points, this state lies 28 meV per Os below parallel spins. The order that is lowest in the list has no final run to set against this one, so the pattern of the opposed spins is in doubt.", "This order ends lower than in the list, after a relaxation that strains the crystal by up to 4.9% and shifts atoms by up to 0.10 Å.", "The starting structure's symmetry leaves electrons in a partly filled degenerate level, which this order's lower symmetry splits. Parallel spins weren't found with it split alike, so the difference between the two isn't a coupling of spins alone.", "The spins lie far apart for so large a coupling. So the final difference probably comes from a distortion or a state that only one of the orders reached."]}}